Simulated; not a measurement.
{"formula": "Bi13O20", "space_group": "I23", "property": "magnetic ground state among collinear orders", "method": {"name": "r²SCAN", "program": "dft", "known_error": "On insulators without a U in our tests, it told rightly whether a magnet has a net moment or is an antiferromagnet in 124 of 135, missed measured ordered moments by 0.4 μB on average, and gave an order to 9 of 22 that really have none. Its competing phases and elements may have used one too. Put on one zero, their energies agreed within 0.13 meV per atom in nine of ten, but about one magnetic run in fifty ended in another state."}, "notes": ["The moments are spins alone, and a site's is that within a sphere whose radius is about 0.4 of its atom's shortest bond.", "A label such as Bi1 counts that element's sites, in the structure's order.", "The values with spin–orbit coupling rest on a further run, with no atom moved and the spins started along c. All the others leave it out."], "caution": "Some of these results are doubtful; see the notes after them.", "structure": {"cell": {"a": 10.322}, "sites": [["Bi", "2a", 0, 0, 0], ["Bi", "24f", 0.016, 0.1772, 0.6789], ["O", "8c", 0.1187, 0.1187, 0.1187], ["O", "8c", 0.3133, 0.3133, 0.3133], ["O", "24f", 0.0091, 0.3665, 0.2584]], "relaxed_in": "r²SCAN", "starting_structure": "a calculated one from the Materials Project"}, "values": {"magnetic_order": "ferromagnetic", "kind_of_order_is_decided_in_this_method": false, "net_moment_μB_per_formula_unit": 1.0, "magnetisation_T": 0.021, "site_moments_μB": {"Bi1": 0.08, "O1": 0.19}, "with_spin_orbit": {"sizes_of_spin_moments_μB": {"O": {"from": 0.0, "to": 0.19}}, "net_spin_moment_μB_per_formula_unit": 1.0}, "without_it_on_the_same_k_points": {"sizes_of_spin_moments_μB": {"O": {"from": 0.0, "to": 0.19}}, "net_spin_moment_μB_per_formula_unit": 1.0}, "list_of_orders": [{"order": "spins opposed in all of the O1–O1 pairs at 6.43 Å", "energy_meV_per_magnetic_atom": -0.1}, {"order": "parallel spins", "energy_meV_per_magnetic_atom": 0}, {"order": "no moments", "energy_meV_per_magnetic_atom": 49}]}, "ground_state": {"method": "r²SCAN", "program": "dft", "energy_above_hull_meV_per_atom": 24}, "notes_on_the_results": {"notes": ["By their coarse meshes of k-points, the list's energies can be several meV off.", "The magnetic order is undecided, since the lowest states are too close to rank with confidence. One of them has opposed spins and no net moment, and the values are for another.", "No state is clearly lower than this one, of those found from six collinear starts. The list's distances and energies, per magnetic atom, are from rougher runs with fewer k-points, on the structure relaxed from parallel spins. With the full k-points, and relaxed only where that promised a gain, the best other state lies 0.1 meV per magnetic atom lower. That is so slight that parallel spins are shown by convention. The gap depends on the order: in r²SCAN and on the same k-points, another state, with opposed spins and no net moment, has a gap that is 0.06 eV wider. In the list, the state at +49 is a metal. The atoms that count as magnetic here are 1/5 of the O.", "Where a spin is spread over several atoms, as here, the gap in r²SCAN was typically about half of HSE06's in our tests."]}}